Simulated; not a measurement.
{"formula": "V6AuSn", "space_group": "Pm-3", "property": "optical response and colour of a metal", "method": {"name": "r²SCAN", "program": "dft", "known_error": "In our tests on 21 metals, its reflectance near 633 nm missed the measured one by 4 percentage points in the median, but by 19 to 28 in copper, TiN and AuAl₂, and in an earlier test by 38 in VN."}, "notes": ["The spectrum is that of independent particles, without local fields or spin–orbit coupling. The free electrons' damping isn't calculated, but taken as 0.1 eV. The transitions between bands are smeared by 0.1 eV, and their lifetimes, which would smooth peaks and dips, are left out.", "A reflectance is a flat surface's at normal incidence, and the colour is that of its mirror reflection in daylight. They and ε are means over polarisations. The film is free-standing and has that mean ε, and the sunlight is AM1.5G. The sphere is far smaller than the wavelength, and a value for a range is a mean over photon energy.", "These are the figures of the magnetic order that is given, and can change much with that order. The plasma energy and colour can be far off if the moments are false. Its magnetic order, with its orbitals, has less symmetry than the structure, and so adds to any difference between polarisations. Domains, or warmth, would average that part out.", "The lowest plasmon is taken as the first energy at which ε₁ rises through zero with an ε₂ under 2, or under 5 if that zero is sharp. The strongest peak of energy loss can lie far higher. Over 8 eV ε₁ often grazes zero, so the plasmon can be many eV wide, and another zero could have counted. Its energy hasn't been tested against measurement.", "The remaining notes are on the crystal's structure and ground state.", "r²SCAN can give a metal moments that are too large, or that the real one lacks, and can choose the wrong order."], "caution": "The crystal's structure or ground state is in some doubt; see the notes after the results.", "values": {"unscreened_plasma_energy_of_free_electrons_eV": 1.73, "polarisation_of_plasmon_and_onset": "in the direction in which the crystal conducts best", "lowest_plasmon_eV": 17.21, "interband_onset_eV": null, "reflectance_percent": {"450 nm": 56, "550 nm": 58, "633 nm": 56, "650 nm": 56}, "permittivity_at_633_nm": {"ε1": 4.7, "ε2": 27}, "interband_ε2": {"0.5 eV": 65, "0.75 eV": 50, "1 eV": 38, "1.25 eV": 40, "1.5 eV": 37, "2 eV": 27, "3 eV": 18, "5 eV": 7.7}, "colour_CIELAB": {"L*": 80, "a*": -2, "b*": 1, "C*": 2}, "sunlight_absorbed_by_an_opaque_piece_percent": 41, "daylight_through_a_10_nm_film_percent": 16, "width_of_hyperbolic_range_eV": null, "absorption_of_a_small_sphere_in_water_um2_per_um3": {"400 to 700 nm": 12, "700 to 1350 nm": 3.7}, "mean_interband_ε2_from_800_to_2500_nm": 44}, "structure": {"cell": {"a": 4.955}, "sites": [["V", "6f", 0.2459, 0, 0.5], ["Au", "1a", 0, 0, 0], ["Sn", "1b", 0.5, 0.5, 0.5]], "relaxed_in": "r²SCAN", "starting_structure": "a calculated one from the Open Quantum Materials Database"}, "ground_state": {"method": "r²SCAN", "program": "dft", "energy_above_hull_meV_per_atom": 19, "magnetic_order": "antiferromagnetic"}, "notes_on_the_results": {"notes": ["The free electrons' plasma energy is 1.73 eV (2.0 at 55° from a, 1.6 at 37° from c and 1.6 at 39° from a). The plasmon is given for light polarised in the direction in which the crystal conducts best. That polarisation's ε₁ first rises through zero at 0.60 eV, but with an ε₂ of 48 that is too damped to count as a plasmon. The lowest zero that is sharp, or has little loss, is the plasmon at 17.21 eV.", "For light polarised in the direction in which the crystal conducts best, the ε₂ of the transitions between bands is already over 1 at 0.3 eV, the lowest energy that is looked at, so no onset is given. A clear window, in which it stays under 1 just above the plasmon, is looked for only where the plasmon lies under 5 eV.", "At 633 nm, depending on the polarisation, the reflectance runs from 53 to 57%, a contrast of 5 points by the unrounded values.", "The absorption of a small sphere of it in water has no strong, clear peak between 0.5 and 5 eV, but rises to 70 μm² per μm³ by 5 eV. The sphere's plasmon needs ε₁ near −3.5 and a small ε₂.", "From 2.18 eV to 2.57 eV, ε₁ is negative for one polarisation and positive for another, and that is the widest of several such stretches. But to count as hyperbolic it has to be larger in size than ε₂ in both, and no such range is 0.05 eV wide. Within that stretch it comes nearest at 2.31 eV, where ε is −1.6 + 25i at 45° from b and 1.6 + 25i at 55° from a.", "The order of its spins splits polarisations that the structure makes alike, so its contrast between polarisations and any hyperbolic range may owe something to that order, and aren't given as values.", "The remaining notes are on the crystal's structure and ground state.", "In its magnetic order, a distortion strains the crystal by up to 1.4% and shifts atoms by up to 0.04 Å, which is averaged out in the structure that is given."]}, "run_times": {"this_property": ["r²SCAN single point with independent-particle optics (8 atoms, 686 k-points, 125 bands, k·p interpolation between the k-points, spin-polarised): 83 s on 16 vCPUs (AMD EPYC)."]}}